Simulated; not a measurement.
{"formula": "BaAu4In2", "space_group": "I4/mcm", "property": "orbital make-up of the electronic states", "method": {"name": "r²SCAN, with Löwdin's projections of the states", "program": "our DFT code", "known_error": "In our tests on 61 crystals, our DFT code and VASP agreed within 0.05 eV on a centre and 1 point on a share nine times in ten, but another choice of orbitals often changes a share by 10 to 60% of itself, and typically moves a centre by 0.1 eV, or by 0.3 for an early metal's d and 0.7 for a metal's p."}, "notes": ["Our DFT code projects the states on free atoms' orbitals, made orthogonal by Löwdin's method, and our own script averages over energy, so counts and shares are approximate.", "A shell's centre is the mean energy of the middle 80% of its filled states, over all its element's atoms, and its marks are the means around their 10% and 90% points. Its count includes its share of the bonds, so a formally empty shell has one too.", "Energies are from the Fermi level, and states are counted down to −12 eV, or −17 for Ba 5p, In 5s and In 5p. A shell may have gaps between its marks, so its centre is a mean and needn't be a level. Weight in a distant band can pull a mark far out, and the centre too.", "Densities of states are of both spins, and are converged to about 5%, except beside narrow peaks and in dips. Those at the Fermi level are averaged over about 0.1 eV, so beside a steep edge they take in its tail.", "The rest of the states lies in shells that aren't named, such as most elements' outer s, or in no orbital, as between the atoms. Most metals' empty p shells aren't projected on, so their neighbours' counts and shares take in part of that weight.", "The empty d shell of Ba is projected on for the shares, and not for the counts.", "The d shell of Ba is wide enough to take in part of the neighbours' states, so its weight at the Fermi level can be too high.", "These states are calculated without spin–orbit coupling, which would split Au 5d, Ba 5p and In 5p."], "values": {"filled_shells": {"Ba 5p": {"electrons_per_atom": 6.0, "centre_eV": -14.14, "lower_mark_eV": -14.4, "upper_mark_eV": -13.8}, "Au 5d": {"electrons_per_atom": 9.7, "centre_eV": -4.67, "lower_mark_eV": -6.0, "upper_mark_eV": -3.2}, "In 5s": {"electrons_per_atom": 1.4, "centre_eV": -5.81, "lower_mark_eV": -8.5, "upper_mark_eV": -1.3}, "In 5p": {"electrons_per_atom": 2.5, "centre_eV": -3.22, "lower_mark_eV": -6.9, "upper_mark_eV": -0.4}}, "states_at_the_fermi_level_per_eV_per_atom": 0.44, "mean_states_per_eV_per_atom_in_ranges_from_the_fermi_level": {"−1.5 to 0 eV": 0.36, "−0.3 to 0 eV": 0.42, "0 to 0.3 eV": 0.41, "0 to 1.5 eV": 0.34}, "shares_at_the_fermi_level_percent": {"In 5p": 41, "Ba 5d": 21, "Au 5d": 13, "In 5s": 5, "the rest": 20}, "states_at_the_fermi_level_per_eV_per_atom_of_its_element": {"Ba 5d": 0.64, "Au 5d": 0.1, "In 5s": 0.084, "In 5p": 0.62}}, "structure": {"cell": {"a": 8.817, "c": 8.456}, "sites": [["Ba", "4a", 0, 0, 0.25], ["Au", "16l", 0.149, 0.649, 0.1647], ["In", "8h", 0.3542, 0.8542, 0]], "relaxed_in": "r²SCAN", "starting_structure": "a calculated one from the Alexandria database"}, "ground_state": {"method": "r²SCAN", "program": "our DFT code", "energy_above_hull_meV_per_atom": 47, "magnetic_order": "none"}, "notes_on_the_results": {"notes": ["Within 1.5 eV of the Fermi level the density of states, per eV and atom and averaged over about 0.1 eV, is highest (0.45) at −0.05 eV. Within 1.5 eV of the Fermi level it is lowest (0.24) at +1.10 eV."]}, "run_times": {"this_property": ["Our DFT code, r²SCAN single point with density of states, 2 runs (14 atoms, 6×6×6 k-mesh, 11×11×11 k-mesh for the density of states): 63 to 70 s each on 16 vCPUs (Intel Xeon).", "Of these, the runs added for the analysis of the shells (methods run: r²SCAN) used 19 vCPU-minutes.", "Of these, the runs added for the analysis of the Fermi level (methods run: r²SCAN) used 17 vCPU-minutes.", "A calculation may also rest on runs that weren't added for it."]}}